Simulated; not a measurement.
{"formula": "Ba3Pd4Sn2", "space_group": "C2/m", "property": "plasma frequency and Fermi velocity", "method": {"name": "r²SCAN", "program": "The DFT code and BoltzTraP2 26.3.1", "known_error": "In our tests on 28 metals, its plasma frequencies missed the measured ones by 13% in the median and were mostly too high, most of all in the magnets Fe and FeSn, at 1.7 and 2.6 times the measured."}, "notes": ["BoltzTraP2 interpolated the bands from 1675 irreducible k-points. The sums over the Fermi surface are at 300 K, without spin–orbit coupling. The plasma frequency is Drude's, unscreened. All electrons are taken to have one mean free path λ, which isn't calculated. Correlations that make electrons heavier are left out."], "structure": {"cell": {"a": 11.664, "b": 4.693, "c": 9.156, "beta": 101.25}, "sites": [["Ba", "2a", 0, 0, 0], ["Ba", "4i", 0.3751, 0, 0.6139], ["Pd", "4i", 0.0856, 0, 0.6408], ["Pd", "4i", 0.2594, 0, 0.9141], ["Sn", "4i", 0.321, 0, 0.2145]], "relaxed_in": "r²SCAN", "starting_structure": "a calculated one from the Alexandria database"}, "values": {"plasma_frequency_eV": 3.28, "rms_fermi_velocity_1e5_m_per_s": 4.3, "resistivity_times_mean_free_path_1e-16_ohm_m2": 21.9, "lowest_plasma_frequency_eV": 1.22, "highest_plasma_frequency_eV": 4.41, "resistivity_times_mean_free_path_along_best_axis_1e-16_ohm_m2": 13.5, "resistivity_times_mean_free_path_along_worst_axis_1e-16_ohm_m2": 114}, "ground_state": {"method": "r²SCAN", "program": "dft", "energy_above_hull_meV_per_atom": 46, "magnetic_order": "none"}, "notes_on_the_results": {"notes": ["The plasma frequency is 4.41 eV along b, 3.38 at 23° from [101] and 1.22 at 9° from [10−1], with a root mean square of 3.28. On their own k-mesh, these sums have 0.61 states per eV and atom at the Fermi level.", "The resistivity times λ is 13.5 × 10⁻¹⁶ Ω m² along b, 18.5 at 21° from [101] and 114 at 7° from [10−1], with a harmonic mean of 21.9."]}, "run_times": {"this_property": ["r²SCAN single point with band energies, 8 runs (9 atoms, 200 k-points): from 12 s (bands at 221 k-points) to 30 s (bands at 837 k-points) on 16 vCPUs (AMD EPYC), summing to 2.9 min.", "BoltzTraP2, band interpolation and Boltzmann transport, 4 runs (9 atoms, 5 bands): from 4 s (86 irreducible k-points) to 15 s (1,675 irreducible k-points) on 4 vCPUs (Intel Xeon), summing to 31 s.", "Together these used 49 vCPU-minutes."]}}